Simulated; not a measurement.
{"formula": "Cu2ZnSiSe2S2", "space_group": "C2", "property": "point defect", "of": {"defect": "Cu vacancy"}, "method": {"name": "HSE06 supercell at one k-point, with the atoms held where r²SCAN left them after a search in PBEsol, and corrected for its size", "program": "VASP 6.6.1, with our DFT code for the band gap and the permittivities, and pydefect 0.10.1 for the correction"}, "notes": ["Charges from +1 to −1 were calculated, in a supercell of 48 atoms whose images lie 10.1 Å apart. There, at one mean-value k-point, away from Γ, VASP relaxed six defect structures with PBEsol, and then, with r²SCAN, the best at each charge that the defect held. A relaxation stops, often at its first step in the second functional, once it is predicted to gain under 4 meV more in the first or 8 meV in the second, and that gain is counted. One that runs out of steps may have up to 50 meV left. The size correction (after Kumagai and Oba) uses a static permittivity of 9.2 to 10.2 by axis.", "A shallow level's depth isn't the hybrid's own, since the model takes its mass and permittivity from the study in r²SCAN.", "The remaining notes are on the crystal's structure and ground state.", "r²SCAN puts Cu's and Ag's filled d levels too high, so such a compound's gap is typically 0.6 to 1.1 eV too narrow, and can close."], "caution": "Some of these results are doubtful; see the notes after them.", "structure": {"cell": {"a": 12.006, "b": 5.363, "c": 5.373, "beta": 116.04}, "sites": [["Cu", "4c", 0.2502, 0, 0.2811], ["Zn", "2a", 0, 0.4911, 0], ["Si", "2b", 0, 0.0148, 0.5], ["Se", "4c", 0.1277, 0.7682, 0.8631], ["S", "4c", 0.1204, 0.2381, 0.3859]], "relaxed_in": "r²SCAN", "starting_structure": "a calculated one from the Open Quantum Materials Database"}, "values": {"host_band_gap_eV": 2.06, "stable_charges": [0, -1], "transition_levels": [{"charges": "0/-1", "above_valence_band_eV": 0.11, "below_conduction_band_eV": 1.95, "kind": "shallow acceptor"}]}, "ground_state": {"method": "r²SCAN", "program": "our DFT code", "energy_above_hull_meV_per_atom": 10, "magnetic_order": "none"}, "notes_on_the_results": {"notes": ["VASP then ran HSE06 on two of the defect's structures and on the perfect cell, with the atoms held. Those are the states that were stable in r²SCAN or might become so, and the hybrid hasn't tested any other charge. The valence-band top is the perfect cell's highest level, moved by r²SCAN's step from its k-point to the true top, and the gap of 2.1 eV is HSE06's by our DFT code.", "As the Fermi level rises through the gap, the defect's charge goes from 0 to −1. (0/−1) is shallow: no deeper state of its hole was found, and a hydrogen-like model with a calculated band mass of 0.76 free-electron masses binds it by roughly 0.11 eV. No positive state was found to be stable in the gap.", "Counting from the valence-band top, the study from r²SCAN's energies, in the same gap, has (0/−1) shallow, about 0.11 eV from the valence-band top by a hydrogen-like model.", "At a charge of −1, its 2 nearest S (at first 2.27 Å away) move about 0.05 Å inwards, and its 2 nearest Se (at first 2.42 Å away) move about 0.1 Å inwards.", "In HSE06 some of the charge is in a band at a charge of 0, so that state is left out.", "These further numbers aren't settled. A state at a charge of 0 isn't counted, since some of the charge is in a band. If it is counted, then by HSE06's own states, at 0 and −1, (0/−1) lies 0.12 eV above the valence-band top. The energy of so spread a hole depends on the cell. At its one k-point, the perfect crystal's highest filled level lies 0.19 eV below the valence-band top, and the hole gains up to 0.14 eV by exchange with itself."], "on_the_method": {"known_error": "This sort of defect wasn't checked systematically, but donors' levels deeper than 0.1 eV were 0.3 eV from measured ones on average, and anion vacancies' 0.5 eV."}}, "run_times": {"this_property": ["Our DFT code, r²SCAN single point (8 atoms, 60 k-points): 18 s on 4 vCPUs (AMD EPYC 7R13).", "Our DFT code, HSE06 single point with band energies (8 atoms, 5×5×5 k-mesh, bands at 2 k-points): 68 s on 16 vCPUs (AMD EPYC).", "Our DFT code, r²SCAN single point with band energies (8 atoms, 128 k-points, bands at 4 k-points): 18 s on 4 vCPUs (Intel Xeon 6975P-C).", "Our DFT code, r²SCAN DFPT Γ-point phonons, permittivity and Born charges with their ground state (8 atoms, 128 k-points, further k-points of its own for the field's response): 6 s on one H100 GPU.", "pydefect, finite-size charge corrections, 6 runs: 2 to 3 s each on 4 vCPUs (Intel Xeon), summing to 13 s.", "Its runs, timed or not, include those on the perfect crystal, and the semilocal search for the defect's structures."]}}